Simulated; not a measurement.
{"formula": "BaSr2GaO4F", "space_group": "I4/mcm", "property": "elastic stiffness", "method": {"name": "r²SCAN, from the stresses under strains of about 1% with the atoms relaxed, at 0 K", "program": "dft", "known_error": "In our tests of r²SCAN on semiconductors and insulators without moments, the bulk modulus was typically 6% from the measured one (167 crystals), and the shear modulus 4%, mostly too high (57)."}, "notes": ["The constants are the independent ones, in Voigt's notation, with x along a and y in the plane of a and b.", "The first three moduli are a polycrystal's, as Hill's means of Reuss's and Voigt's bounds, and they give the sound speeds and the Debye temperature. The hydrostatic bulk modulus is a single crystal's, in the limit of zero pressure. The minimum conductivity is Cahill's estimate of what vibrations alone would carry in the same solid fully disordered, at high temperature, and isn't the crystal's.", "An elastically stable crystal can still have unstable vibrations.", "The remaining notes are on the crystal's structure and ground state.", "The gap in r²SCAN is typically 20 to 30% too narrow, by our tests."], "structure": {"cell": {"a": 6.904, "c": 11.427}, "sites": [["Ba", "4a", 0, 0, 0.25], ["Sr", "8h", 0.1676, 0.6676, 0], ["Ga", "4b", 0, 0.5, 0.25], ["O", "16l", 0.1432, 0.6432, 0.3577], ["F", "4c", 0, 0, 0]], "relaxed_in": "r²SCAN", "starting_structure": "a calculated one from the Materials Cloud three-dimensional crystals database, as copied in the data set Massive Atomic Diversity"}, "values": {"bulk_modulus_GPa": 96.3, "shear_modulus_GPa": 58.4, "young_modulus_GPa": 146, "poisson_ratio": 0.25, "elastically_stable": true, "elastic_constants_GPa": {"C11": 158, "C12": 57.7, "C13": 60.4, "C33": 197, "C44": 63.8, "C66": 54.2}, "density_g_per_cm3": 5.67, "hydrostatic_bulk_modulus_GPa": 95.8, "bulk_modulus_bounds_GPa": [95.8, 96.8], "shear_modulus_bounds_GPa": [58.1, 58.7], "universal_anisotropy_index": 0.06, "bulk_over_shear_modulus": 1.65, "young_moduli_along_x_y_z_GPa": [129, 129, 163], "linear_compressibilities_along_x_y_z_per_TPa": [3.87, 3.87, 2.7], "longitudinal_sound_speed_km_per_s": 5.54, "transverse_sound_speed_km_per_s": 3.21, "mean_sound_speed_km_per_s": 3.56, "debye_temperature_K": 429, "minimum_lattice_thermal_conductivity_W_per_m_K": 1.1}, "ground_state": {"method": "r²SCAN", "program": "dft", "energy_above_hull_meV_per_atom": 0, "magnetic_order": "none"}, "run_times": {"this_property": ["r²SCAN relaxation in a fixed cell for the elastic constants, 4 runs (18 atoms, 75 k-points): from 10 s (4 steps) to 17 s (5 steps) on 16 vCPUs (AMD EPYC), summing to 54 s."]}}